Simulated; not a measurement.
{"formula": "Ti3TaMn", "space_group": "C2/m", "property": "plasma frequency and Fermi velocity", "method": {"name": "r²SCAN", "program": "The DFT code and BoltzTraP2 26.3.1", "known_error": "In our tests on 28 metals, its plasma frequencies missed the measured ones by 13% in the median and were mostly too high, most of all in the magnets Fe and FeSn, at 1.7 and 2.6 times the measured."}, "notes": ["BoltzTraP2 interpolated the bands from 2761 irreducible k-points. The sums over the Fermi surface are at 300 K, without spin–orbit coupling. The plasma frequency is Drude's, unscreened. All electrons are taken to have one mean free path λ, which isn't calculated. Correlations that make electrons heavier are left out."], "structure": {"cell": {"a": 10.286, "b": 3.035, "c": 10.085, "beta": 91.43}, "sites": [["Ti", "4i", 0.038, 0, 0.1871], ["Ti", "4i", 0.1353, 0, 0.461], ["Ti", "4i", 0.3628, 0, 0.0334], ["Ta", "4i", 0.2388, 0, 0.7434], ["Mn", "4i", 0.445, 0, 0.3571]], "relaxed_in": "r²SCAN", "starting_structure": "a calculated one from the Alexandria database"}, "values": {"plasma_frequency_eV": 3.23, "rms_fermi_velocity_1e5_m_per_s": 2.54, "resistivity_times_mean_free_path_1e-16_ohm_m2": 13.1, "lowest_plasma_frequency_eV": 2.56, "highest_plasma_frequency_eV": 4.23, "resistivity_times_mean_free_path_along_best_axis_1e-16_ohm_m2": 8.0, "resistivity_times_mean_free_path_along_worst_axis_1e-16_ohm_m2": 19.9}, "ground_state": {"method": "r²SCAN", "program": "dft", "energy_above_hull_meV_per_atom": 43, "magnetic_order": "none"}, "notes_on_the_results": {"notes": ["The plasma frequency is 4.23 eV along b, 2.59 at 2° from [101] and 2.56 at 3° from [10−1], with a root mean square of 3.23. On their own k-mesh, these sums have 0.97 states per eV and atom at the Fermi level.", "The resistivity times λ is 8.00 × 10⁻¹⁶ Ω m² along b, 18.9 at 12° from the normal to the bc plane and 19.9 at 12° from c, with a harmonic mean of 13.1."]}, "run_times": {"this_property": ["r²SCAN single point with band energies, 8 runs (10 atoms, 300 k-points): from 11 s (bands at 128 k-points) to 44 s (bands at 1,380 k-points) on 16 vCPUs (AMD EPYC), summing to 3.0 min.", "BoltzTraP2, band interpolation and Boltzmann transport, 4 runs (10 atoms, 10 bands): from 4 s (128 irreducible k-points) to 44 s (2,761 irreducible k-points) on 4 vCPUs (AMD EPYC), summing to 59 s.", "Together these used 52 vCPU-minutes."]}}